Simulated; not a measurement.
{"formula": "AsOF", "space_group": "Pna2_1", "property": "refractive index and optical absorption", "method": {"name": "r²SCAN+rVV10 by independent particles, moved to HSE06's gap, without excitons, local fields, phonons or spin–orbit coupling", "program": "dft", "known_error": "In our tests on 54 crystals with direct gaps over 1.2 eV, it missed the refractive index measured below the gap by 3% on average, while Abbe numbers were about a quarter too high, and absorption near the edge was often only half the measured."}, "notes": ["Local fields would lower the index and the absorption most for light polarised perpendicular to its chains.", "Coordinates of k are in the reciprocal axes of the conventional cell.", "The remaining notes are on the crystal's structure and ground state.", "The gap in r²SCAN+rVV10 is typically 20 to 30% too narrow, by our tests."], "structure": {"cell": {"a": 5.852, "b": 7.756, "c": 4.292}, "sites": [["As", "4a", 0.1752, 0.0692, 0], ["O", "4a", 0.0942, 0.9219, 0.2966], ["F", "4a", 0.1008, 0.2527, 0.2228]], "relaxed_in": "r²SCAN+rVV10", "starting_structure": "a calculated one from the Alexandria database"}, "values": {"refractive_index_at_long_wavelengths": 1.72, "electronic_permittivity": 2.95, "refractive_index_at_589_nm": 1.75, "refractive_index_at_589_nm_by_polarisation": {"along a": 1.71, "along b": 1.74, "along c": 1.79}, "birefringence_at_long_wavelengths": 0.069, "birefringence_at_589_nm": 0.077, "abbe_number": 37, "onset_of_direct_absorption_at_1_per_μm_eV": 5.74, "onset_above_band_gap_eV": 0.31, "onset_of_direct_absorption_at_10_per_μm_eV": 5.89, "direct_absorption_at_589_nm_per_μm": 0, "efficiency_of_an_ideal_solar_cell_0.5_μm_thick_by_direct_absorption_percent": 0.0}, "ground_state": {"method": "r²SCAN+rVV10", "program": "dft", "energy_above_hull_meV_per_atom": 18, "magnetic_order": "none"}, "notes_on_the_results": {"notes": ["Every transition is moved up by 0.94 eV, which makes the least direct gap 5.63 eV, as in HSE06. The band gap in HSE06 is 5.43 eV, and without phonons nothing is absorbed between the two.", "The transition across r²SCAN+rVV10's least direct gap, at a point near k = (0.25, 0, 0), is weak: its Kane energy 2|p|²/m is 0.04 eV, as a mean over polarisations (0.00 along a, 0.13 along b and 0.00 along c). The first transition at that point whose mean Kane energy is 1 eV or more lies 0.19 eV higher.", "The polarisations' onsets lie close together: their spread, from where one reaches 1 per μm to where all do, is 0.05 eV.", "Up to 13 eV, the mean ε₂, smoothed by 0.1 eV, has 6 peaks, of which the lowest in energy and the most prominent are 1.1 at 6.1 eV, 3.9 at 7.6 eV, 4.1 at 8.2 eV and 3.1 at 11.8 eV.", "The onsets share the error of HSE06's gap. In our tests on crystals other than halides to which it gave 4 to 6 eV, HSE06 missed 14 measured band gaps by 0.4 eV on average, nearly always too narrow, and 28 edges of absorption by as much, either way.", "The remaining notes are on the crystal's structure and ground state.", "The crystal lies 18 meV per atom above another structure of this formula, one from Alexandria in space group Cc."]}, "run_times": {"this_property": ["HSE06 single point with band energies (12 atoms, 32 k-points, bands at 2 k-points): 25 s on 16 vCPUs (AMD EPYC).", "r²SCAN+rVV10 single point with independent-particle optics (12 atoms, 90 k-points, 45-point k-mesh for the optics, 97 bands, k·p interpolation between the k-points): 32 s on 4 vCPUs (AMD EPYC).", "r²SCAN+rVV10 single point with independent-particle optics (12 atoms, 90 k-points, 1 k-point for the optics, 25 empty bands): 21 s on 4 vCPUs (AMD EPYC).", "Together these used 10 vCPU-minutes."]}}